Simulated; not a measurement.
{"series": "Exchange of hydroxide, oxide or water for H₃P₂O₇⁻, and a proton, to give M(IV) with 1 × pyrophosphate, at a net charge of 0", "what_changes": "the element M", "about": "These values are gathered from the members' own records, and the series may have further members that aren't given here. A pair of members is compared in the methods that have both. The methods disagree on it if two put it in opposite orders, each by more than any stated margin, and it's otherwise too close to tell if one is within that margin. Signs are counted likewise. A percentage is null where the mean size is within the margin. Agreement between methods doesn't show that they're right.", "quantities": [{"quantity": "log₁₀ K of exchange, with 12 outer waters", "methods_and_checks": ["Single points in def2-TZVPD and SMD water, with any CCSD(T) in a local approximation (DLPNO) and near its basis limit, on B3LYP-D4's structures and vibrations of the lowest forms that a learned potential proposed, at 25 °C. Any CCSD(T) has ωB97M-V's outer waters. All methods share their arrangements, which scatter by about 6 kJ/mol a solute, so small differences between members may be chance. We found too few measured constants of this sort to check it. As a rough guide, this is the check of our binding constants. Against 553 binding constants that were measured, or follow from measured constants, ωB97M-V's values with 12 outer waters were 2.5 powers of ten off on average (50% of their mean size), with a mean error of +1.8.", {"for": ["Ti"], "about": "The local approximation can err more for a metal's oxo ions than for other species. On seven such reactions it was within 0.04 eV of canonical CCSD(T) for four, and off by 1.0, 2.2 and 2.3 powers of ten for the rest, the last being for HMnO₄'s pKa with no outer waters, which it puts at −2.0 against the canonical −4.3 (about 50% off)."}], "members": [{"member": "Ti", "note": "[Ti(OH)₄(H₂O)₂] + H₃P₂O₇⁻ + H⁺ ⇌ [TiO(H₂P₂O₇)(H₂O)₃] + 2 H₂O. Its record lists a doubt.", "ωB97M-V": 13.3, "PBE0-D3(BJ)": 11.6, "r²SCAN-D4": 7.8}, {"member": "Zr", "note": "[Zr(OH)₄(H₂O)₂] + H₃P₂O₇⁻ + H⁺ ⇌ [Zr(P₂O₇)(H₂O)₆]. Its record lists a doubt.", "ωB97M-V": 17.7, "PBE0-D3(BJ)": 12.2, "r²SCAN-D4": 11.6}, {"member": "Hf", "note": "[Hf(OH)₄(H₂O)₂] + H₃P₂O₇⁻ + H⁺ ⇌ [Hf(H₂P₂O₇)(OH)₂(H₂O)₄]. Its record lists a doubt.", "ωB97M-V": 13.2, "PBE0-D3(BJ)": 10.3, "r²SCAN-D4": 9.7}]}, {"quantity": "log₁₀ K of exchange, with no outer waters", "methods_and_checks": ["Single points in def2-TZVPD and SMD water, with any CCSD(T) in a local approximation (DLPNO) and near its basis limit, on B3LYP-D4's structures and vibrations of the lowest forms that a learned potential proposed, at 25 °C. Each species' form was chosen by ωB97M-V, allowing for outer waters, and so needn't be its lowest without them, or in another method. We found too few measured constants of this sort to check it. As a rough guide, this is the check of our binding constants. Against 553 binding constants that were measured, or follow from measured constants, ωB97M-V's values with no outer waters were 9.3 powers of ten off on average (185% of their mean size), with a mean error of +9.3.", {"for": ["Ti"], "about": "The local approximation can err more for a metal's oxo ions than for other species. On seven such reactions it was within 0.04 eV of canonical CCSD(T) for four, and off by 1.0, 2.2 and 2.3 powers of ten for the rest, the last being for HMnO₄'s pKa with no outer waters, which it puts at −2.0 against the canonical −4.3 (about 50% off)."}], "members": [{"member": "Ti", "note": "[Ti(OH)₄(H₂O)₂] + H₃P₂O₇⁻ + H⁺ ⇌ [TiO(H₂P₂O₇)(H₂O)₃] + 2 H₂O. Its record lists a doubt.", "ωB97M-V": 15.6, "PBE0-D3(BJ)": 18.1, "r²SCAN-D4": 14.6, "LC-ωPBE-D3(BJ)": 20.7, "CCSD(T)": 26.0}, {"member": "Zr", "note": "[Zr(OH)₄(H₂O)₂] + H₃P₂O₇⁻ + H⁺ ⇌ [Zr(P₂O₇)(H₂O)₆]. Its record lists a doubt.", "ωB97M-V": 15.1, "PBE0-D3(BJ)": 17.0, "r²SCAN-D4": 16.7, "LC-ωPBE-D3(BJ)": 18.3}, {"member": "Hf", "note": "[Hf(OH)₄(H₂O)₂] + H₃P₂O₇⁻ + H⁺ ⇌ [Hf(H₂P₂O₇)(OH)₂(H₂O)₄]. Its record lists a doubt.", "ωB97M-V": 15.7, "PBE0-D3(BJ)": 18.5, "r²SCAN-D4": 18.0, "LC-ωPBE-D3(BJ)": 18.5}], "agreement": {"margin": 0.5, "all methods": {"on_each_member's_sign": {"agree": 3, "disagree": 0}, "on_each_pair's_order": {"agree": 0, "disagree": 2, "too_close_to_tell": 1}}, "PBE0-D3(BJ) against ωB97M-V": {"on_each_member's_sign": {"agree": 3, "disagree": 0}, "on_each_pair's_order": {"agree": 1, "disagree": 0, "too_close_to_tell": 2}, "mean_difference": 2.4, "mean_absolute_difference_as_percent_of_the_mean_size": 15.5, "mean_absolute_difference_in_changes_between_members_as_percent_of_their_mean_size": null}, "r²SCAN-D4 against ωB97M-V": {"on_each_member's_sign": {"agree": 3, "disagree": 0}, "on_each_pair's_order": {"agree": 1, "disagree": 0, "too_close_to_tell": 2}, "mean_difference": 0.967, "mean_absolute_difference_as_percent_of_the_mean_size": 10.6, "mean_absolute_difference_in_changes_between_members_as_percent_of_their_mean_size": null}, "LC-ωPBE-D3(BJ) against ωB97M-V": {"on_each_member's_sign": {"agree": 3, "disagree": 0}, "on_each_pair's_order": {"agree": 0, "disagree": 0, "too_close_to_tell": 3}, "mean_difference": 3.7, "mean_absolute_difference_as_percent_of_the_mean_size": 23.9, "mean_absolute_difference_in_changes_between_members_as_percent_of_their_mean_size": null}}}, {"quantity": "the product's shortest bond from the centre to that ligand, in Å", "methods_and_checks": ["B3LYP-D4 in C-PCM water, with no outer waters. Each species' form was chosen by ωB97M-V, allowing for outer waters, and so needn't be its lowest without them, or in another method."], "members": [{"member": "Ti", "note": "In [TiO(H₂P₂O₇)(H₂O)₃].", "B3LYP-D4": 1.974}, {"member": "Zr", "note": "In [Zr(P₂O₇)(H₂O)₆].", "B3LYP-D4": 2.053}, {"member": "Hf", "note": "In [Hf(H₂P₂O₇)(OH)₂(H₂O)₄].", "B3LYP-D4": 2.163}]}]}